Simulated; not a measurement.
{"material": "amorphous SiO₂/largely crystalline HfO₂ with an oxide layer of 75% W and 25% Sr", "family": "dipole layers between amorphous silica and largely crystalline hafnia", "design": {"dopant": "W", "codopant": "Sr", "share": 25}, "added_cations_1e14_per_cm2": {"Sr": 1.81, "W": 5.44}, "method": "Learned potentials made this structure. NEP89 quenched the two films, and PET-MAD relaxed them, and then, with every mass set to 25 u, melted the middle of the stack at 5000 K, held it at 3200 K for 4.5 ps, cooled it to 1400 K in 9 ps and then to 100 K, and relaxed it. r²SCAN at 500 eV (PAW, Γ point, dipole correction) then relaxed it for up to 12 steps, towards 0.12 eV/Å. Atoms tagged 0 stayed where the potentials put them, and those tagged 2 moved as one body. The undoped stacks' and crystalline oxides' values were calculated beforehand in the DFT code, with the same PAW files. A threshold shift is the vacuum step of a blank, which is the same stack with a layer of HfO₂, less this stack's.", "check_against_measurements": "This method missed its check: for six elements, differences between mean shifts were 0.32 V off, where 0.25 was allowed and predicting no change gives 0.44. That supports a large change's direction, and not its size. The other quantities are unchecked. Measured with Sr alone, in other stacks: the most negative of five caps of unknown dose (Kirsch et al., Applied Physics Letters, 2008), whose shifts were 0.25 to 0.6 V in size (Sivasubramani et al., VLSI Symposium 2007). No measured shift was compared for W.", "limits": "There is no silicon channel, gate metal or fixed charge, and the layer was put at the interface by hand. The potentials have no explicit long-range electrostatics. PET-MAD's energies favour large dipoles more than r²SCAN's do, so it probably exaggerates differences between layers. The slab's free faces can set its gap. The melt's height is fixed by an assumed volume for each oxide, which the added thickness mostly repeats.", "note": "This is one small glass. Its step scatters from glass to glass by 0.6 to 1.2 V, depending on the layer, so only the mean of many is a prediction. A state's shares are as the DFT code divides it among the atoms, and another division would give other shares.", "zero_of_the_shifts": "The blank only adds HfO₂ to HfO₂, which should shift nothing, yet its vacuum step lies 0.26 ± 0.05 V from that of the stack with no layer, for an unknown cause. So the zero of these shifts is unsure by about that much, and those from the blank were mostly more negative than the measured ones.", "threshold_shift_of_all_cells_V": {"mean": -0.501, "standard_error": 0.077, "cells": 128, "mean_from_the_stack_with_no_layer": -0.236}, "r2SCAN": {"vacuum_step_hafnia_less_silica_eV": -1.203, "slab_gap_eV": 2.976, "highest_filled_state_shares": {"O": 0.94, "Si": 0.04, "Hf": 0.0, "W": 0.0, "Sr": 0.01}, "lowest_empty_state_shares": {"O": 0.41, "Si": 0.0, "Hf": 0.02, "W": 0.57, "Sr": 0.0}, "threshold_shift_V": 0.205, "largest_force_left_eV_per_angstrom": 0.079, "dopants": {"Sr": {"effective_coordination_number": 5.32, "oxygen_bond_angstrom": 2.556, "share_of_its_oxygens_on_Si": 0.18, "share_of_its_oxygens_on_Hf": 0.18}, "W": {"effective_coordination_number": 4.2, "oxygen_bond_angstrom": 1.817, "share_of_its_oxygens_on_Si": 0.12, "share_of_its_oxygens_on_Hf": 0.4}}, "Si_O_Si_bridges": 46, "oxygens_on_one_Si": 4, "O_O_bonds": 0}, "structure_from_the_learned_potentials": {"cell_angstrom": [10.5, 10.5, 31.0], "elements": "O O Si Si Si Si O Si O O O Si O O O O O O O O Si Si Si Si O O O O O O O Si O O O O O O Si O Si O O O Si Si Si Si O O Si Si Si O O O Si O O O O O O Si Si Si O O O O O O Hf O O O Hf O Hf O O Hf Hf O Hf O O O O Hf O Hf Hf O O O O O O O O O O O O O O O O Hf O O Hf Hf O Hf O O O O Hf Hf Hf O Hf Hf Hf Hf O O O O O O Hf O O O O Hf Hf O O Hf O W O W O O O O O O O O W O O O Sr O W O O O O O W Sr W O", "tags": "0100001111100111010100100100001000100110110110111110111110110001001100001121112222212221222111221122212121111112122221121212122112112221121121211111111111111111111111111111", "positions_angstrom": [[1.488, 1.186, 7.257], [2.533, 1.176, 13.041], [5.208, 3.607, 6.601], [2.001, 6.512, 8.822], [0.108, 1.765, 7.951], [2.524, 10.424, 7.031], [0.101, 3.759, 11.401], [7.12, 0.639, 12.304], [5.514, 4.614, 18.067], [1.943, 2.177, 10.67], [6.913, 2.251, 12.438], [10.142, 4.735, 8.251], [2.964, 9.984, 8.55], [1.408, 7.989, 12.313], [4.745, 9.273, 10.049], [8.0, 10.476, 13.482], [0.076, 7.246, 5.457], [9.094, 9.328, 15.417], [6.92, 10.474, 6.469], [6.944, 8.394, 11.021], [5.449, 0.636, 6.803], [6.545, 5.991, 6.743], [4.264, 4.799, 11.9], [3.738, 6.014, 6.466], [5.057, 3.62, 8.217], [6.576, 3.793, 10.294], [7.717, 6.801, 5.987], [5.443, 2.107, 6.124], [2.614, 6.814, 5.633], [1.752, 9.341, 6.099], [2.432, 7.132, 10.221], [5.653, 4.68, 9.281], [9.348, 0.839, 7.442], [1.266, 7.563, 7.826], [9.62, 8.763, 10.672], [9.539, 5.99, 7.431], [3.376, 6.123, 8.051], [4.233, 8.056, 12.139], [9.496, 4.873, 11.099], [9.103, 8.836, 6.572], [5.433, 8.958, 11.452], [10.318, 1.72, 9.561], [10.342, 3.314, 7.471], [0.032, 1.417, 12.365], [6.869, 3.784, 11.893], [9.23, 7.217, 6.387], [3.122, 1.89, 11.719], [8.252, 8.951, 14.022], [4.529, 5.238, 10.344], [9.131, 4.644, 9.53], [0.385, 2.232, 10.985], [4.172, 0.146, 9.428], [2.813, 7.319, 11.775], [8.255, 4.583, 12.095], [10.111, 6.321, 11.417], [9.471, 8.232, 13.194], [10.291, 7.861, 11.88], [7.96, 9.428, 8.666], [4.109, 1.156, 10.664], [7.878, 0.325, 10.891], [6.523, 4.466, 6.175], [3.907, 4.44, 6.038], [3.986, 0.092, 6.284], [8.115, 9.327, 10.28], [1.427, 7.761, 6.209], [8.323, 10.082, 7.24], [5.737, 4.742, 12.645], [3.134, 5.844, 12.49], [5.176, 6.732, 6.276], [1.083, 5.178, 8.862], [6.45, 5.825, 8.393], [5.37, 0.556, 8.423], [7.538, 1.853, 21.398], [2.345, 7.868, 18.537], [7.543, 4.273, 23.72], [5.8, 8.268, 21.764], [9.131, 9.605, 20.192], [9.284, 5.682, 21.858], [7.543, 8.054, 25.099], [0.548, 6.807, 23.518], [4.043, 4.279, 23.73], [5.794, 5.39, 24.004], [4.041, 8.057, 25.105], [7.045, 7.993, 14.298], [5.793, 0.146, 24.012], [0.543, 4.278, 23.73], [9.293, 1.508, 25.492], [5.704, 2.915, 21.552], [2.292, 1.513, 25.499], [4.043, 2.809, 25.123], [5.793, 1.51, 25.49], [4.166, 7.088, 21.51], [7.566, 7.031, 21.419], [9.298, 2.964, 21.631], [2.293, 9.205, 25.536], [2.293, 3.958, 25.543], [2.352, 2.972, 21.613], [2.106, 10.212, 17.819], [9.289, 3.953, 25.541], [0.546, 9.532, 23.72], [4.035, 1.56, 23.536], [4.099, 0.214, 19.925], [2.292, 6.763, 25.483], [2.291, 5.707, 21.873], [7.542, 1.555, 23.534], [7.545, 3.214, 19.879], [0.775, 0.826, 19.537], [5.821, 5.65, 21.865], [7.538, 5.701, 19.924], [5.923, 4.411, 20.14], [0.523, 5.836, 19.949], [4.031, 6.808, 23.519], [0.568, 7.159, 21.423], [0.545, 8.055, 25.104], [5.795, 9.201, 25.531], [2.293, 0.151, 24.017], [7.543, 9.528, 23.713], [4.263, 6.925, 16.64], [0.572, 7.462, 16.422], [4.041, 9.532, 23.72], [2.21, 9.733, 19.906], [0.543, 2.808, 25.124], [4.009, 1.752, 21.345], [9.294, 6.758, 25.471], [0.567, 1.893, 21.38], [9.293, 5.389, 24.003], [2.293, 5.395, 24.008], [5.874, 9.653, 20.271], [5.772, 0.428, 21.892], [5.796, 3.955, 25.542], [7.461, 0.442, 19.941], [2.203, 0.42, 21.738], [5.791, 6.761, 25.47], [0.545, 1.56, 23.537], [7.543, 2.806, 25.12], [9.244, 4.276, 18.032], [9.383, 0.45, 21.757], [9.292, 9.198, 25.529], [2.706, 5.191, 18.114], [9.279, 4.437, 20.127], [9.294, 0.145, 24.013], [9.229, 8.19, 21.703], [7.541, 6.802, 23.516], [2.19, 4.507, 20.183], [2.284, 2.585, 17.671], [4.231, 3.378, 17.548], [7.513, 8.439, 19.875], [3.705, 6.819, 18.317], [9.584, 9.443, 18.139], [2.554, 8.225, 21.315], [1.562, 3.432, 14.101], [1.347, 0.962, 15.652], [10.265, 4.78, 15.614], [5.068, 1.911, 17.319], [7.629, 3.871, 15.817], [0.474, 8.763, 20.154], [9.549, 8.244, 16.799], [4.773, 8.004, 19.39], [3.912, 4.03, 15.929], [0.555, 3.342, 19.897], [6.449, 6.08, 15.568], [9.978, 1.878, 17.287], [1.176, 1.224, 17.561], [9.806, 2.298, 14.818], [4.074, 5.737, 20.007], [3.773, 3.3, 12.122], [8.286, 7.056, 16.99], [3.953, 3.184, 19.632], [9.256, 3.575, 16.377], [2.022, 5.586, 15.467], [0.894, 1.854, 14.044], [5.712, 10.298, 12.336]]}, "structure_after_r2SCAN": {"cell_angstrom": [10.5, 10.5, 31.0], "elements": "O O Si Si Si Si O Si O O O Si O O O O O O O O Si Si Si Si O O O O O O O Si O O O O O O Si O Si O O O Si Si Si Si O O Si Si Si O O O Si O O O O O O Si Si Si O O O O O O Hf O O O Hf O Hf O O Hf Hf O Hf O O O O Hf O Hf Hf O O O O O O O O O O O O O O O O Hf O O Hf Hf O Hf O O O O Hf Hf Hf O Hf Hf Hf Hf O O O O O O Hf O O O O Hf Hf O O Hf O W O W O O O O O O O O W O O O Sr O W O O O O O W Sr W O", "tags": "0100001111100111010100100100001000100110110110111110111110110001001100001121112222212221222111221122212121111112122221121212122112112221121121211111111111111111111111111111", "positions_angstrom": [[1.488, 1.186, 7.257], [2.703, 1.103, 12.93], [5.208, 3.607, 6.601], [2.001, 6.512, 8.822], [0.108, 1.765, 7.951], [2.524, 10.424, 7.031], [0.137, 3.735, 11.408], [7.142, 0.647, 12.305], [5.918, 4.691, 17.908], [2.028, 2.243, 10.631], [6.924, 2.258, 12.428], [10.142, 4.735, 8.251], [2.964, 9.984, 8.55], [1.42, 8.002, 12.286], [4.718, 9.276, 10.069], [8.02, 10.5, 13.487], [0.076, 7.246, 5.457], [9.229, 9.372, 15.367], [6.92, 10.474, 6.469], [6.942, 8.398, 11.008], [5.449, 0.636, 6.803], [6.545, 5.991, 6.743], [4.318, 4.831, 11.9], [3.738, 6.014, 6.466], [5.057, 3.62, 8.217], [6.588, 3.801, 10.288], [7.717, 6.801, 5.987], [5.443, 2.107, 6.124], [2.614, 6.814, 5.633], [1.752, 9.341, 6.099], [2.447, 7.115, 10.223], [5.653, 4.68, 9.281], [9.348, 0.839, 7.442], [1.266, 7.563, 7.826], [9.624, 8.729, 10.636], [9.539, 5.99, 7.431], [3.376, 6.123, 8.051], [4.244, 8.069, 12.146], [9.539, 4.854, 11.105], [9.103, 8.836, 6.572], [5.443, 8.968, 11.455], [10.374, 1.707, 9.563], [10.342, 3.314, 7.471], [0.183, 1.356, 12.322], [6.898, 3.787, 11.881], [9.23, 7.217, 6.387], [3.224, 1.925, 11.654], [8.31, 8.988, 14.03], [4.551, 5.268, 10.344], [9.15, 4.64, 9.541], [0.471, 2.223, 10.972], [4.172, 0.146, 9.428], [2.829, 7.33, 11.772], [8.294, 4.562, 12.094], [10.145, 6.304, 11.431], [9.486, 8.249, 13.158], [10.306, 7.857, 11.858], [7.96, 9.428, 8.666], [4.209, 1.223, 10.598], [7.907, 0.316, 10.898], [6.523, 4.466, 6.175], [3.907, 4.44, 6.038], [3.986, 0.092, 6.284], [8.125, 9.321, 10.276], [1.427, 7.761, 6.209], [8.323, 10.082, 7.24], [5.794, 4.78, 12.631], [3.175, 5.859, 12.501], [5.176, 6.732, 6.276], [1.083, 5.178, 8.862], [6.45, 5.825, 8.393], [5.37, 0.556, 8.423], [7.968, 1.856, 21.245], [2.69, 7.826, 18.403], [7.983, 4.295, 23.572], [6.217, 8.284, 21.594], [9.564, 9.603, 20.061], [9.726, 5.703, 21.713], [7.984, 8.076, 24.951], [0.988, 6.829, 23.369], [4.483, 4.301, 23.581], [6.234, 5.412, 23.855], [4.482, 8.079, 24.957], [7.122, 8.014, 14.315], [6.234, 0.168, 23.864], [0.983, 4.3, 23.581], [9.733, 1.53, 25.344], [6.124, 2.936, 21.401], [2.732, 1.535, 25.351], [4.483, 2.831, 24.975], [6.234, 1.532, 25.341], [4.597, 7.096, 21.372], [7.993, 7.043, 21.269], [9.728, 2.973, 21.488], [2.734, 9.227, 25.388], [2.733, 3.98, 25.394], [2.797, 2.991, 21.464], [2.573, 10.219, 17.696], [9.73, 3.975, 25.393], [0.986, 9.554, 23.571], [4.476, 1.582, 23.388], [4.535, 0.232, 19.792], [2.732, 6.785, 25.334], [2.725, 5.724, 21.723], [7.982, 1.577, 23.386], [7.961, 3.219, 19.741], [1.221, 0.835, 19.396], [6.25, 5.663, 21.712], [7.966, 5.708, 19.784], [6.347, 4.426, 19.986], [0.953, 5.854, 19.802], [4.471, 6.83, 23.371], [1.001, 7.167, 21.279], [0.985, 8.077, 24.956], [6.235, 9.223, 25.383], [2.733, 0.173, 23.869], [7.983, 9.55, 23.565], [4.578, 6.96, 16.47], [0.89, 7.524, 16.086], [4.482, 9.554, 23.571], [2.651, 9.74, 19.77], [0.983, 2.83, 24.976], [4.446, 1.771, 21.2], [9.734, 6.78, 25.323], [1.004, 1.906, 21.24], [9.733, 5.411, 23.855], [2.733, 5.417, 23.86], [6.306, 9.667, 20.106], [6.224, 0.443, 21.736], [6.236, 3.977, 25.394], [7.9, 0.449, 19.785], [2.64, 0.437, 21.597], [6.232, 6.783, 25.322], [0.985, 1.582, 23.388], [7.983, 2.828, 24.972], [9.633, 4.271, 17.931], [9.817, 0.465, 21.611], [9.732, 9.22, 25.381], [3.123, 5.182, 17.972], [9.712, 4.441, 19.999], [9.735, 0.167, 23.864], [9.652, 8.2, 21.56], [7.982, 6.824, 23.367], [2.62, 4.521, 20.036], [2.728, 2.566, 17.468], [4.643, 3.434, 17.384], [7.941, 8.442, 19.728], [4.096, 6.846, 18.166], [10.03, 9.371, 18.017], [3.007, 8.241, 21.167], [1.807, 3.341, 14.05], [1.654, 0.866, 15.534], [10.616, 4.724, 15.505], [5.538, 2.008, 17.133], [7.978, 3.845, 15.744], [0.918, 8.801, 20.068], [9.883, 8.24, 16.627], [5.185, 8.045, 19.175], [4.334, 4.09, 15.76], [0.995, 3.352, 19.761], [6.724, 5.997, 15.495], [10.403, 1.881, 17.225], [1.603, 1.205, 17.438], [10.051, 2.225, 14.78], [4.498, 5.768, 19.854], [3.854, 3.324, 12.106], [8.676, 7.003, 16.829], [4.385, 3.204, 19.464], [9.606, 3.539, 16.29], [2.35, 5.589, 15.352], [1.123, 1.774, 13.976], [5.733, 10.31, 12.327]]}, "run_times": ["melt and quench of 2 cells with the learned potential PET-MAD, 64 runs (172 atoms): 2,326 to 5,954 s each on 4 vCPUs (AMD EPYC, Intel Xeon).", "r²SCAN relaxation, 128 runs (172 atoms): 147 to 1,812 s each on 16 vCPUs (AMD EPYC, Intel Xeon).", "HSE06 single point, 4 runs (172 atoms): 486 to 867 s each on 16 vCPUs (AMD EPYC, Intel Xeon)."]}